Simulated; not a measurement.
{"formula": "In3Sn4", "space_group": "I4/mmm", "property": "electric field gradients and quadrupole couplings", "method": {"name": "r²SCAN", "program": "dft", "known_error": "In our tests on 74 crystals, 83 quadrupole couplings of various elements lay typically 10% from the measured ones, and within 25% four times in five, though small ones can be far off."}, "notes": ["The gradients are for atoms at rest. Vzz is the tensor's principal value of largest size. A coupling is the size of eQVzz/h, for the isotope's tabulated quadrupole moment Q (Stone, IAEA, INDC(NDS)-0833, 2021). A site's number counts its element's sites in the structure's order.", "Spin–orbit coupling is left out, which can move the gradients at and beside In and Sn. In our tests it moved some heavy elements' by next to nothing, and Bi's in Bi₂Se₃ by over half.", "The remaining notes are on the crystal's structure and ground state.", "r²SCAN puts grey tin, the reference for Sn, about 0.1 eV per atom too far below white tin, the metal (against the real difference in Mehl et al., arXiv:2010.07168). So a metal's formation energy can be about 0.1 eV too high for each Sn atom, as our fit to measured intermetallics also finds, with a wide scatter. That changes its energy above the hull only where elemental Sn is a competing phase."], "caution": "Some of these results are doubtful; see the notes after them.", "values": {"sites": {"In1": {"Vzz_1e21_V_per_m2": 2.99, "asymmetry": 0.0, "Vzz_axis": "along c", "isotope": "115In", "quadrupole_coupling_size_MHz": 55.9, "highest_NQR_line_MHz": 9.31}, "In2": {"Vzz_1e21_V_per_m2": 3.01, "asymmetry": 0.0, "Vzz_axis": "along c", "isotope": "115In", "quadrupole_coupling_size_MHz": 56.2, "highest_NQR_line_MHz": 9.37}, "Sn1": {"Vzz_1e21_V_per_m2": 3.43, "asymmetry": 0.0}, "Sn2": {"Vzz_1e21_V_per_m2": 4.64, "asymmetry": 0.0}}}, "structure": {"cell": {"a": 3.236, "c": 36.162}, "sites": [["In", "2a", 0, 0, 0], ["In", "4e", 0, 0, 0.2855], ["Sn", "4e", 0, 0, 0.1433], ["Sn", "4e", 0, 0, 0.4279]], "relaxed_in": "r²SCAN", "starting_structure": "a calculated one from the Alexandria database"}, "ground_state": {"method": "r²SCAN", "program": "dft", "energy_above_hull_meV_per_atom": 135, "magnetic_order": "none"}, "notes_on_the_results": {"notes": ["By Löwdin's projections, In1's p orbital along the axis of Vzz holds 0.53 electrons, and the two across it 0.57 each on average; In2's p orbital along the axis of Vzz holds 0.53 electrons, and the two across it 0.57 each on average. These counts move charge from anions to cations, so they compare only between sites with like neighbours, and to about 0.03 electron. In our tests an imbalance of under 0.2 electron followed the gradient poorly.", "At Sn1 and Sn2, a coarser mesh of k-points may change the gradient by up to a quarter, or by 0.04 × 10²¹ V/m² where it is small.", "The remaining notes are on the crystal's structure and ground state.", "The crystal's relaxation moved far from the starting structure."]}, "run_times": {"this_property": ["r²SCAN single point with electric field gradients (7 atoms, 2,187 k-points): 25 s on 16 vCPUs (Intel Xeon).", "r²SCAN single point with electric field gradients (7 atoms, 1,024 k-points): 18 s on 4 vCPUs (Intel Xeon).", "r²SCAN single point (7 atoms, 484 k-points): 19 s on 4 vCPUs (Intel Xeon).", "Together these used 9.1 vCPU-minutes."]}}